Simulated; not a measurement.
{"formula": "Co2NiGe2", "space_group": "Pmma", "property": "magnetic moments under pressure", "method": {"name": "r²SCAN, from cells of slightly less and more volume with the shape and atoms relaxed, at 0 K", "program": "dft", "known_error": "In our tests of r²SCAN on three strongly magnetic metals, the net moment's fall with pressure was within 12% of the measured one in two of them, but three times too small in YFe₂, and in 29 crystals whose d ln m/d ln V was 1 or more, another meta-GGA found no magnetic order in half, and typically differed by a factor of two in the rest."}, "notes": ["The remaining notes are on the crystal's structure and ground state.", "r²SCAN puts the magnetic metals Cr, Fe and Co too low in energy beside many of their compounds, so one that has been made can seem unstable, most of all where that element is among its competing phases.", "r²SCAN can give a metal moments that are too large, or that the real one lacks, and can choose the wrong order."], "structure": {"cell": {"a": 4.927, "b": 3.773, "c": 6.598}, "sites": [["Co", "2a", 0, 0, 0], ["Co", "2e", 0.25, 0, 0.3374], ["Ni", "2d", 0, 0.5, 0.5], ["Ge", "2e", 0.25, 0, 0.6902], ["Ge", "2f", 0.25, 0.5, 0.1299]], "relaxed_in": "r²SCAN", "starting_structure": "a calculated one, made by putting other elements into a structure from the Materials Project or the Crystallography Open Database and relaxing it with the learned potential PET-OMat"}, "values": {"log_moment_slope_with_log_volume": 3.91, "hydrostatic_bulk_modulus_GPa": 190}, "ground_state": {"method": "r²SCAN", "program": "dft", "energy_above_hull_meV_per_atom": 29, "magnetic_order": "ferromagnetic"}, "notes_on_the_results": {"notes": ["With 2% less and more volume (steps of 0.02 in ln V), and the shape and atoms relaxed, in the same magnetic order, the pressure changes by +4.00 and −3.62 GPa, which is a bulk modulus of 190 GPa. Each 1% of volume changes a by 0.35%, b by 0.32% and c by 0.33%.", "The integral of the spin density's size, which is 0.21 μB per atom, changes by −7.65% when squeezed and by +7.98% when stretched, so d ln m/d ln V is 3.91. The net moment changes by −0.052 and +0.052 μB per formula unit."]}, "run_times": {"this_property": ["r²SCAN relaxation in a fixed cell, 6 runs (10 atoms, 756 k-points, spin-polarised): from 21 s to 53 s (both of those: 3 steps) on 16 vCPUs, summing to 3.8 min."]}}